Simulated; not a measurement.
{"formula": "Ba2RhPtSn4", "space_group": "Amm2", "property": "Bader charges", "method": {"name": "r²SCAN, with Bader's analysis of the density", "program": "our DFT code", "known_error": "In our tests on over 100 crystals, our DFT code's and VASP's mean charges of an element differed by 0.01 e in the median, and by about 0.3 e at most, in perchlorates, where our DFT code's match a calculation with all the electrons."}, "notes": ["Sites are numbered by element in the order of the structure's list, and are given only where an element's atoms differ by 0.05 e or more.", "A Bader charge is not an oxidation state: in a salt it's usually smaller, and in an alloy it also counts how the atoms share the space.", "Our own script averages the atoms' charges, and gives any maximum of the density on a bond between two like atoms of a non-metal or metalloid to those atoms.", "Electrons between the atoms, as in an electride, count as an atom's unless the density has a maximum there.", "The values leave out spin–orbit coupling."], "values": {"mean_charges_e": {"Ba": 1.24, "Rh": -1.03, "Pt": -1.37, "Sn": -0.02}, "charges_of_unlike_sites_e": {"Sn1": -0.06, "Sn2": 0.01}, "mean_basin_volumes_Å3": {"Ba": 28.2, "Rh": 23.3, "Pt": 26.7, "Sn": 27.7}}, "structure": {"cell": {"a": 7.733, "b": 4.412, "c": 12.744}, "sites": [["Ba", "2a", 0, 0, 0], ["Ba", "2b", 0.5, 0, 0.1064], ["Rh", "2a", 0, 0, 0.2701], ["Pt", "2b", 0.5, 0, 0.8345], ["Sn", "4c", 0.1941, 0, 0.7185], ["Sn", "4c", 0.2986, 0, 0.385]], "relaxed_in": "r²SCAN", "starting_structure": "a calculated one from the Open Quantum Materials Database"}, "ground_state": {"method": "r²SCAN", "program": "our DFT code", "energy_above_hull_meV_per_atom": 3, "magnetic_order": "none"}, "run_times": {"this_property": ["Our DFT code, r²SCAN single point with Bader charges (8 atoms, 384 k-points): 46 s on 4 vCPUs (AMD EPYC)."]}}